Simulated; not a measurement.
{"formula": "Sr3Cu2Sc2O5S2", "space_group": "I4/mmm", "property": "relaxed structure and ground state", "method": {"name": "BEEF-vdW", "program": "VASP 6.6.1", "in_general": "The crystal is relaxed with density functional theory in VASP, a plane-wave PAW code, using BEEF-vdW, a nonlocal van der Waals functional that was trained on molecules, solids and surfaces, with spin. DFT starts from a learned potential's guess (PET-MAD or PET-OMat) where that lies near the starting structure, and from the starting structure too where the guess goes far. A few collinear magnetic orders are tried wherever a moment survives, and the relaxation keeps the starting symmetry unless such an order lowers it. All this is at 0 K, for perfectly ordered crystals, without zero-point energy, spin–orbit coupling or a Hubbard U. VASP gives the energies, forces and stresses, and our own optimiser moves the atoms and the cell, with the stress corrected for the finite cutoff."}, "structure": {"cell": {"a": 4.109, "c": 26.383}, "sites": [["Sr", "2a", 0, 0, 0], ["Sr", "4e", 0, 0, 0.1442], ["Cu", "4d", 0, 0.5, 0.25], ["Sc", "4e", 0, 0, 0.4243], ["O", "2b", 0, 0, 0.5], ["O", "8g", 0, 0.5, 0.0861], ["S", "4e", 0, 0, 0.3019]], "relaxed_in": "BEEF-vdW", "starting_structure": "a measured one from the Crystallography Open Database", "before_relaxation": {"space_group": "I4/mmm", "cell": {"a": 4.076, "c": 25.985}, "sites": [["Sr", "2a", 0, 0, 0], ["Sr", "4e", 0, 0, 0.1431], ["Cu", "4d", 0, 0.5, 0.25], ["Sc", "4e", 0, 0, 0.427], ["O", "2b", 0, 0, 0.5], ["O", "8g", 0, 0.5, 0.087], ["S", "4e", 0, 0, 0.305]]}}, "values": {"volume_Å3_per_atom": 15.91, "density_g_per_cm3": 4.65, "formation_energy_eV_per_atom": -2.461, "band_gap_eV": 1.77, "least_direct_gap_eV": 1.77, "magnetic_order": "none"}, "measured": ["Measured at an unlisted temperature: a = 4.076 Å and c = 25.985 Å (Otzschi et al., Journal of Low Temperature Physics 117, 729, 1999; COD 1521707). The relaxed volume is 3.2% larger. In the measured cell, the relaxed fractional coordinates put every atom within 0.09 Å of its measured place."], "notes_on_the_results": {"notes": ["Relaxed Sr₃Cu₂Sc₂O₅S₂: space group I4/mmm, 14 atoms in the primitive cell, 15.91 Å³ per atom, 4.65 g/cm³", "Neighbours: Sr1 has 12 O (4 at 2.91 and 8 at 3.06 Å) [SrO₁₂ cuboctahedron]. Sr2 has 4 O at 2.56 Å and 4 S at 3.24 Å. Cu has 4 S at 2.47 Å and 4 Cu at 2.91 Å [CuS₄ tetrahedron]. Sc has 5 O (1 at 2.00 and 4 at 2.07 Å) and 1 S at 3.23 Å [ScO₅ square pyramid]. O1 has 2 Sc at 2.00 Å (180° apart) and 4 Sr at 2.91 Å. O2 has 2 Sc at 2.07 Å (165° apart) and 4 Sr (2 at 2.56 and 2 at 3.06 Å). S has 4 Cu at 2.47 Å, 1 Sc at 3.23 Å and 4 Sr at 3.24 Å. The shortest Sr–Sc distance is 3.42 Å, Sr–Cu 3.47 Å, Sr–Sr 3.80 Å and Sc–Sc 3.99 Å.", "Formation energy: −2.461 eV per atom, from fcc Sr (space group Fm-3m), fcc Cu (space group Fm-3m), hcp Sc (space group P6_3/mmc, ferromagnetic in BEEF-vdW, unlike the real metal), O₂ molecules and orthorhombic S₈ (space group Fddd).", "Magnetism: no moments survive from a start with parallel spins.", "Band gap (BEEF-vdW): 1.77 eV, direct, at Γ."]}, "run_times": {"this_calculation": ["VASP, BEEF-vdW single point, 2 runs (14 atoms): 62 s (25 k-points, spin-polarised, light settings) and 73 s (100 k-points) on 16 vCPUs.", "The learned potential PET-OMat, finite-difference Hessian to precondition DFT's relaxation (14 atoms): 8 s on 4 vCPUs (Intel Xeon).", "VASP, BEEF-vdW relaxation (14 atoms, 25 k-points, 3 steps): 2.0 min on 16 vCPUs (Intel Xeon).", "VASP, BEEF-vdW single point with band energies (14 atoms, 49 k-points, bands at 47 k-points): 2.9 min on 16 vCPUs (AMD EPYC).", "Together these used 1.9 vCPU-hours."]}}